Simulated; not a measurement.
{"formula": "La6RuRh2Ir", "space_group": "R3", "property": "orbital make-up of the electronic states", "method": {"name": "r²SCAN, with Löwdin's projections of the states", "program": "our DFT code", "known_error": "In our tests on 61 crystals, our DFT code and VASP agreed within 0.05 eV on a centre and 1 point on a share nine times in ten, but another choice of orbitals often changes a share by 10 to 60% of itself, and typically moves a centre by 0.1 eV, or by 0.3 for an early metal's d and 0.7 for a metal's p."}, "notes": ["Our DFT code projects the states on free atoms' orbitals, made orthogonal by Löwdin's method, and our own script averages over energy, so counts and shares are approximate.", "A shell's centre is the mean energy of the middle 80% of its filled states, over all its element's atoms, and its marks are the means around their 10% and 90% points. Its count includes its share of the bonds, so a formally empty shell has one too.", "Energies are from the Fermi level, and states are counted down to −12 eV, or −17 for La 5d. A shell may have gaps between its marks, so its centre is a mean and needn't be a level. Weight in a distant band can pull a mark far out, and the centre too.", "Densities of states are of both spins, and are converged to about 5%, except beside narrow peaks and in dips. Those at the Fermi level are averaged over about 0.1 eV, so beside a steep edge they take in its tail.", "The rest of the states lies in shells that aren't named, such as most elements' outer s, or in no orbital, as between the atoms. Most metals' empty p shells aren't projected on, so their neighbours' counts and shares take in part of that weight.", "The d shell of La is wide enough to take in part of the neighbours' states, so its weight in the filled states and at the Fermi level can be too high.", "The f shell of La is empty in the free atom, so its count is mixed in from other states, and its weight in the filled states and at the Fermi level depends much on the projection.", "These states are calculated without spin–orbit coupling, which would split Ir 5d."], "values": {"filled_shells": {"La 5d": {"electrons_per_atom": 2.0, "centre_eV": -2.03, "lower_mark_eV": -3.4, "upper_mark_eV": -0.4}, "La 4f": {"electrons_per_atom": 0.2, "centre_eV": -1.95, "lower_mark_eV": -3.1, "upper_mark_eV": -0.5}, "Ru 4d": {"electrons_per_atom": 7.5, "centre_eV": -1.78, "lower_mark_eV": -2.9, "upper_mark_eV": -1.2}, "Rh 4d": {"electrons_per_atom": 8.4, "centre_eV": -2.51, "lower_mark_eV": -3.3, "upper_mark_eV": -1.7}, "Ir 5d": {"electrons_per_atom": 8.0, "centre_eV": -2.63, "lower_mark_eV": -3.4, "upper_mark_eV": -1.6}}, "states_at_the_fermi_level_per_eV_per_atom": 0.49, "mean_states_per_eV_per_atom_in_ranges_from_the_fermi_level": {"−1.5 to 0 eV": 0.75, "−0.3 to 0 eV": 0.51, "0 to 0.3 eV": 0.49, "0 to 1.5 eV": 1.12}, "shares_at_the_fermi_level_percent": {"La 5d": 59, "La 4f": 6, "Rh 4d": 6, "Ru 4d": 4, "Ir 5d": 3, "the rest": 23}, "states_at_the_fermi_level_per_eV_per_atom_of_its_element": {"La 5d": 0.48, "La 4f": 0.05, "Ru 4d": 0.2, "Rh 4d": 0.13, "Ir 5d": 0.13}}, "structure": {"cell": {"a": 7.193, "c": 19.648}, "sites": [["La", "9b", 0.0039, 0.669, 0], ["La", "9b", 0.0037, 0.3384, 0.1657], ["Ru", "3a", 0, 0, 0.4118], ["Rh", "3a", 0, 0, 0.2512], ["Rh", "3a", 0, 0, 0.7526], ["Ir", "3a", 0, 0, 0.9142]], "relaxed_in": "r²SCAN", "starting_structure": "a calculated one from the Alexandria database"}, "ground_state": {"method": "r²SCAN", "program": "our DFT code", "energy_above_hull_meV_per_atom": 41, "magnetic_order": "none"}, "notes_on_the_results": {"notes": ["Within 1.5 eV of the Fermi level the density of states, per eV and atom and averaged over about 0.1 eV, is highest (2.05) at +1.40 eV. Within 1.5 eV of the Fermi level it is lowest (0.43) at −0.65 eV."]}, "run_times": {"this_property": ["Our DFT code, r²SCAN single point with density of states (10 atoms, 6×6×6 k-mesh, 11×11×11 k-mesh for the density of states): 86 s on 16 vCPUs (AMD EPYC)."]}}